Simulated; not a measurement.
{"property": "adsorption energy", "adsorbate": "NH3", "adsorbate_name": "ammonia", "adsorbate_formula": "H3N", "surface": "bare monoclinic HfO₂(001)", "series": ["Adsorption of the hydrides of C, N, O and F on bare monoclinic HfO₂(001), changing the element", "Adsorption of the hydrides of group 15 on bare monoclinic HfO₂(001), changing the element", "Adsorption of NHx on bare monoclinic HfO₂(001), changing the number of H", "Adsorption of NH3 on bare HfO₂, changing its form and face", "Adsorption of NH3 on monoclinic HfO₂(001), changing how the surface is ended"], "definition": "The energy of the slab with one adsorbate, less those of the relaxed clean slab and the free adsorbate, so that a negative one means binding. It has no zero-point, thermal or spin–orbit term.", "method": "Plane-wave PAW DFT, with a dipole correction and Gaussian smearing of 0.01 eV, extrapolated to none. r²SCAN+rVV10 relaxed the slabs at a cutoff of 570 eV with the Γ point. rev-vdW-DF2, RPBE-D3, HSE06-D3 and ωB97M-V are self-consistent single points on those structures, at 510 eV (570 for ωB97M-V). D3 is the dftd3 library's, with zero damping for RPBE and Becke–Johnson damping for HSE06. The free adsorbate is in a box, at Γ. The DFT code's cutoffs are the middle of a smooth edge, and its single points have its search for lower electronic states. The slab's runs have no spin, and that with the adsorbate was tested for a magnetic state.", "slab": "The slab was cut from the bulk crystal, with 4 trilayers, of which the lowest is held. Its back is bare and relaxed. Its cell has 64 O and 32 Hf, and one adsorbate on one side, which is 0.95 per nm².", "search": "The learned potential PET-MAD with D3 proposed poses from 80 starts and 48 further moves. DFT took a few steps in 10 trials, and went on to relax 2. The search was for the whole molecule, and didn't look for its reactions, whose products may lie much lower. Starts were put in contact, so a barrier may lie between the gas and a structure here.", "known_errors": "Against 25 measured energies of small molecules on bare MgO, TiO₂ and ZnO, r²SCAN+rVV10 passed our check. It missed them by 0.12 eV on average (20% of their mean), always binding too strongly, and changes between like cases by 0.08 eV (23%). The other methods' errors in the energies were 9% in rev-vdW-DF2, 17% in RPBE-D3, 24% in HSE06-D3 and 19% in ωB97M-V. In 76 adsorptions of molecules on silicon and, less often, its oxide and nitride, mostly weak ones, the mean differences from our values corrected to CCSD(T) were 8% (0.05 eV) for r²SCAN+rVV10, 10% for rev-vdW-DF2, 12% for ωB97M-V, 15% for RPBE-D3 and 17% for HSE06-D3. In 70 random cases, two searches that were at least as thorough as this one differed by over 0.05 eV in five (by up to 1.2 eV, or about 50%), and in a sixth only one of them found a minimum with the molecule whole. So a lower structure is missed in a few per cent or more. In 25 cases, 1.3 to 2 times the area moved the energy by 0.02 eV on average (1%), and 0.19 at most. In 27 cases on nine crystalline faces, a slab half as thick again moved it by 0.01 eV on average (1%) and 0.08 at most, but on rutile TiO₂(110) the thickness moved it by up to 0.3 eV (12%).", "notes": ["The energies here count from a higher, metastable form."], "adsorption_energy_eV": {"r²SCAN+rVV10": -1.64, "rev-vdW-DF2": -1.45, "RPBE-D3": -1.32, "HSE06-D3": -1.58, "ωB97M-V": -1.63}, "agreement": "The 5 functionals agree on the sign. They span 0.32 eV, or 20% of r²SCAN+rVV10's value.", "log10_of_the_desorption_rate_per_s": {"about": "Only an estimate, which takes the binding energy for the barrier. Its prefactor of 1e15 per second is assumed, and could be off by two or three powers of ten. Each 0.1 eV of error in the energy is about another, and r²SCAN+rVV10 mostly binds too strongly, so the true rate is probably higher, and may lie outside the range. A reaction may come first.", "150 °C": {"r²SCAN+rVV10": -5, "range_over_the_functionals": [-5, -1]}, "300 °C": {"r²SCAN+rVV10": 1, "range_over_the_functionals": [1, 3]}}, "in_r²SCAN+rVV10": {"geometry": {"about": "A bond here is a distance within 0.4 Å of the sum of two covalent radii, or 0.3 Å with H.", "binding": "Its N is bonded to 1 Hf of the surface. It donates 1 hydrogen bond.", "bonds_to_the_surface": {"adsorbate N (which had bonds to 3 H) to surface Hf (which had bonds to 5 O)": {"ang": [2.35], "bond_index_ICOBI": [0.4]}}, "hydrogen_bonds_ang": [{"adsorbate N–H···O": 2.12}], "height_of_its_lowest_N_over_the_outermost_O_ang": 1.25, "its_most_changed_bonds_free_and_adsorbed_ang": {"N–H": [[1.013, 1.024], [1.013, 1.018], [1.013, 1.016]]}, "angles_free_and_adsorbed_deg": {"at its bonded N": [[106.4, 106.5, 106.5], [106.9, 107.9, 109.3]]}, "largest_move_in_the_slab_but_for_H_ang": {"O": 0.13}, "shortest_distance_to_its_periodic_images_ang": 8.63}, "parts_of_the_energy_eV": {"straining_the_slab": 0.2, "straining_the_adsorbate": 0.01, "joining_the_two_in_those_shapes": -1.85}, "rVV10's_term_within_the_whole_eV": -0.17, "bader_charges_e": {"net_on_the_adsorbate's_atoms": 0.07, "at_its_closest_bonds_before_and_after": {"adsorbate N (which had bonds to 3 H)": [-1.05, -1.2], "surface Hf (which had bonds to 5 O)": [2.65, 2.68]}}, "dipole_of_the_free_adsorbate_debye": 1.5, "shift_of_the_vacuum_level_on_adsorption_eV": -0.76, "vibrations": {"about": "Harmonic and unscaled. The slab is fixed. Modes against the surface are rough, and those under 100 cm⁻¹ aren't listed.", "free_per_cm": [3594, 3594, 3467, 1668, 1667, 1039], "adsorbed_per_cm": [3540, 3479, 3340, 1661, 1623, 1242, 685, 591, 334, 256, 161, 115], "change_of_zero_point_energy_on_adsorption_eV": 0.12}, "structure": {"about": "In Å, from the slab's nearest atom, with z along the outward normal.", "cell_ang": [[10.179, 0.0, 0.0], [0.0, 10.368, 0.0], [0.0, 0.0, 27.0]], "adsorbate": ["N 0.43 2.76 1.10", "H 0.51 1.74 1.11", "H 1.03 3.11 1.84", "H -0.53 3.02 1.33"], "nearest_atoms_of_the_slab": ["O 0.00 0.00 0.00", "Hf 1.17 3.85 -0.84", "O -2.34 2.63 -0.29", "O -0.02 5.27 -0.02", "O 2.85 2.63 -0.34", "Hf -1.17 1.26 -1.16", "O 0.41 2.35 -2.04", "Hf 1.21 -1.30 -0.92", "O 2.47 -0.02 -1.69", "Hf -3.90 3.90 -0.92"]}}, "orbital_levels_from_the_vacuum_eV": {"about": "A thin slab's edges differ from a thick crystal's, and may be those of either face. An empty level within 1.2 eV of the vacuum is left out.", "r²SCAN+rVV10": {"clean_slab_over_the_whole_zone": {"highest_filled": -7.39, "lowest_empty": -3.16}, "free_adsorbate": {"highest_filled": -6.49}, "with_the_adsorbate_on_the_mesh": {"highest_filled": -6.65, "lowest_empty": -2.39, "shares_of_those_on_the_adsorbate": [0.0, 0.0]}}, "HSE06": {"clean_slab_over_the_whole_zone": {"highest_filled": -8.09, "lowest_empty": -2.76}, "free_adsorbate": {"highest_filled": -7.36}, "with_the_adsorbate_on_the_mesh": {"highest_filled": -7.35, "lowest_empty": -1.99, "shares_of_those_on_the_adsorbate": [0.0, 0.0]}}}, "runs_below": "They are those on the slab with its adsorbate, and any that ran out of memory. The references' had like inputs, and are left out with their warnings. The first steps were stopped after six on purpose, which the DFT code can call a failure.", "run_times": ["search for poses with the learned potential PET-MAD-S 1.6.0 and D3 (100 atoms): 808 s on 16 vCPUs (Intel Xeon).", "r²SCAN+rVV10 first steps from several poses in the DFT code, 3 runs (100 atoms): 184 to 750 s each on 8 vCPUs (AMD EPYC, Intel Xeon).", "r²SCAN+rVV10 relaxation (100 atoms): 71 s on 8 vCPUs (AMD EPYC).", "r²SCAN+rVV10 forces at displaced structures, for vibrations, in the DFT code (100 atoms): 1,101 s on 8 vCPUs (AMD EPYC).", "r²SCAN+rVV10 single point (100 atoms): 219 s on 8 vCPUs (AMD EPYC).", "rev-vdW-DF2 and RPBE single points (100 atoms): 61 s on 8 vCPUs (AMD EPYC).", "HSE06 single point (100 atoms): 13 s on one H200.", "ωB97M-V single point (100 atoms): 30 s on one H200."]}